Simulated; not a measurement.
{"formula": "ScGa5", "space_group": "Cmmm", "property": "optical response and colour of a metal", "method": {"name": "r²SCAN", "program": "dft", "known_error": "In our tests on 21 metals, its reflectance near 633 nm missed the measured one by 4 percentage points in the median, but by 19 to 28 in copper, TiN and AuAl₂, and in an earlier test by 38 in VN."}, "notes": ["The spectrum is that of independent particles, without local fields or spin–orbit coupling. The free electrons' damping isn't calculated, but taken as 0.1 eV. The transitions between bands are smeared by 0.1 eV, and their lifetimes, which would smooth peaks and dips, are left out.", "A reflectance is a flat surface's at normal incidence, and the colour is that of its mirror reflection in daylight. They and ε are means over polarisations. The film is free-standing and has that mean ε, and the sunlight is AM1.5G. The sphere is far smaller than the wavelength, and a value for a range is a mean over photon energy.", "The lowest plasmon is taken as the first energy at which ε₁ rises through zero with an ε₂ under 2, or under 5 if that zero is sharp. The strongest peak of energy loss can lie far higher. Over 8 eV ε₁ often grazes zero, so the plasmon can be many eV wide, and another zero could have counted. Its energy hasn't been tested against measurement."], "values": {"unscreened_plasma_energy_of_free_electrons_eV": 6.73, "least_unscreened_plasma_energy_over_polarisations_eV": 6.07, "polarisation_of_plasmon_and_onset": "along a", "lowest_plasmon_eV": 14.26, "interband_onset_eV": null, "reflectance_percent": {"450 nm": 75, "550 nm": 76, "633 nm": 77, "650 nm": 76}, "permittivity_at_633_nm": {"ε1": -26, "ε2": 40}, "interband_ε2": {"0.5 eV": 121, "0.75 eV": 94, "1 eV": 78, "1.25 eV": 61, "1.5 eV": 52, "2 eV": 37, "3 eV": 17, "5 eV": 6.2}, "plasmonic_quality_−ε1/ε2_at_633_nm": 0.66, "colour_CIELAB": {"L*": 90, "a*": 0, "b*": 1, "C*": 1}, "sunlight_absorbed_by_an_opaque_piece_percent": 22, "daylight_through_a_10_nm_film_percent": 10, "width_of_hyperbolic_range_eV": 0.0, "absorption_of_a_small_sphere_in_water_um2_per_um3": {"400 to 700 nm": 7.0, "700 to 1350 nm": 2.1}, "mean_interband_ε2_from_800_to_2500_nm": 78}, "structure": {"cell": {"a": 4.112, "b": 12.999, "c": 3.885}, "sites": [["Sc", "2a", 0, 0, 0], ["Ga", "2c", 0.5, 0, 0.5], ["Ga", "4i", 0, 0.3387, 0], ["Ga", "4j", 0, 0.1736, 0.5]], "relaxed_in": "r²SCAN", "starting_structure": "a calculated one from the Alexandria database"}, "ground_state": {"method": "r²SCAN", "program": "dft", "energy_above_hull_meV_per_atom": 127, "magnetic_order": "none"}, "notes_on_the_results": {"notes": ["The free electrons' plasma energy is 6.73 eV (7.4 along a, 6.6 along b and 6.1 along c). The plasmon is given for light polarised along a, where the crystal conducts best. With the transitions between bands, the lowest plasmon lies at 14.26 eV, where that polarisation's ε₁ rises through zero and ε₂, with the free electrons' part, is 0.09.", "For light polarised along a, the ε₂ of the transitions between bands is already over 1 at 0.3 eV, the lowest energy that is looked at, so no onset is given. A clear window, in which it stays under 1 just above the plasmon, is looked for only where the plasmon lies under 5 eV.", "At 633 nm, depending on the polarisation, it reflects 77% along a, 79% along b and 74% along c, a contrast of 5 points.", "The absorption of a small sphere of it in water has no strong, clear peak between 0.5 and 5 eV, but rises to 46 μm² per μm³ by 5 eV. The sphere's plasmon needs ε₁ near −3.5 and a small ε₂."]}, "run_times": {"this_property": ["r²SCAN single point with independent-particle optics (6 atoms, 576 k-points, 288-point k-mesh for the optics, 77 bands, k·p interpolation between the k-points): 95 s on 4 vCPUs (Intel Xeon)."]}}